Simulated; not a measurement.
{"formula": "La2RhZn16", "space_group": "R3m", "property": "plasma frequency and Fermi velocity", "method": {"name": "r²SCAN", "program": "The DFT code and BoltzTraP2 26.3.1", "known_error": "In our tests on 28 metals, its plasma frequencies missed the measured ones by 13% in the median and were mostly too high, most of all in the magnets Fe and FeSn, at 1.7 and 2.6 times the measured."}, "notes": ["BoltzTraP2 interpolated the bands from 1353 irreducible k-points. The sums over the Fermi surface are at 300 K, without spin–orbit coupling. The plasma frequency is Drude's, unscreened. All electrons are taken to have one mean free path λ, which isn't calculated. Correlations that make electrons heavier are left out."], "values": {"plasma_frequency_eV": 3.13, "rms_fermi_velocity_1e5_m_per_s": 3.77, "resistivity_times_mean_free_path_1e-16_ohm_m2": 20.8, "lowest_plasma_frequency_eV": 3.04, "highest_plasma_frequency_eV": 3.29, "resistivity_times_mean_free_path_along_best_axis_1e-16_ohm_m2": 19.5, "resistivity_times_mean_free_path_along_worst_axis_1e-16_ohm_m2": 21.5}, "structure": {"cell": {"a": 9.012, "c": 13.147}, "sites": [["La", "3a", 0, 0, 0], ["La", "3a", 0, 0, 0.3264], ["Rh", "3a", 0, 0, 0.5589], ["Zn", "3a", 0, 0, 0.7581], ["Zn", "9b", 0.1639, 0.8361, 0.4914], ["Zn", "9b", 0.1667, 0.8333, 0.1484], ["Zn", "9b", 0.1694, 0.8306, 0.8388], ["Zn", "18c", 0, 0.2827, 0.6574]], "relaxed_in": "r²SCAN", "starting_structure": "a calculated one from the Alexandria database"}, "ground_state": {"method": "r²SCAN", "program": "dft", "energy_above_hull_meV_per_atom": 9, "magnetic_order": "none"}, "notes_on_the_results": {"notes": ["The plasma frequency is 3.04 eV in the ab plane and 3.29 along c, with a root mean square of 3.13. On their own k-mesh, these sums have 0.43 states per eV and atom at the Fermi level.", "The resistivity times λ is 21.5 × 10⁻¹⁶ Ω m² in the ab plane and 19.5 along c, with a harmonic mean of 20.8."]}, "run_times": {"this_property": ["r²SCAN single point with band energies, 9 runs (19 atoms, 175 k-points): from 18 s (bands at 35 k-points) to 5.0 min (bands at 1,353 k-points) on 16 vCPUs (AMD EPYC), summing to 13 min.", "BoltzTraP2, band interpolation and Boltzmann transport, 5 runs (19 atoms, 6 bands): from 3 s (35 irreducible k-points) to 12 s (1,353 irreducible k-points) on 4 vCPUs (AMD EPYC), summing to 27 s.", "Together these used 3.6 vCPU-hours."]}}